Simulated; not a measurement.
{"formula": "La5YMg6", "space_group": "Cmmm", "property": "relaxed structure and formation energy", "method": {"name": "r²SCAN", "program": "dft", "known_error": "On alloys and other crystals with few anions or none in our tests, it missed measured formation enthalpies by 0.05 eV per atom and volumes by 1.5% on average. Its competing phases and elements may have used any of our builds. Put on one zero, their energies agreed within 0.13 meV per atom in nine of ten, but about one magnetic run in fifty ended in another state."}, "notes": ["A learned potential took the relaxation's first steps, and DFT finished it. No distortion of lower symmetry was looked for, except any that an order of spins or orbitals brings, so the crystal may be unstable against one.", "The hull is built from a list of measured and predicted phases of these elements, in the same method. Most of those were relaxed by a learned potential and then loosely by DFT, which in a few left the potential's cell as it was.", "In our tests the cohesive energies of 22 transition metals missed by 0.4 eV per atom on average, and a compound carries its elements' errors in proportion.", "The states at the Fermi level are averaged over about 0.1 eV.", "A label such as La1 counts that element's sites, in the structure's order.", "The formation energy is relative to double hcp La, hcp Y (ferromagnetic in r²SCAN, unlike the real metal; the moments lower that metal by about 40 meV per Y atom) and hcp Mg.", "Our list of phases has no other structure of this formula, so none was compared."], "caution": "Some of these results are doubtful; see the notes after them.", "values": {"formation_energy_eV_per_atom": -0.119, "energy_above_hull_meV_per_atom": 4, "cohesive_energy_eV_per_atom": 2.96, "band_gap_eV": 0.0, "states_at_fermi_level_per_eV_per_atom": 1.0, "unenhanced_sommerfeld_coefficient_mJ_per_K2_per_mol_of_atoms": 2.36, "density_g_per_cm3": 4.16, "volume_Å3_per_atom": 30.88, "magnetic_order": "ferrimagnetic", "kind_of_order_is_decided_in_this_method": false, "net_moment_μB_per_formula_unit": 0.12, "dimensions_of_bonding": 3, "is_polar": false, "nearest_neighbours_Å": {"Y–Mg": 3.34, "La–Mg": 3.38}, "neighbours": {"La1": "8 Mg (4 at 3.40 and 4 at 3.45 Å), 2 Y at 3.98 Å and 4 La at 3.99 Å", "La2": "8 Mg (2 at 3.44, 4 at 3.45 and 2 at 3.51 Å) and 6 La (2 at 3.83, 2 at 3.98 and 2 at 3.99 Å)", "La3": "8 Mg (2 at 3.38, 4 at 3.39 and 2 at 3.46 Å), 2 Y at 3.93 Å and 4 La (2 at 3.96 and 2 at 3.98 Å)", "Y": "8 Mg (4 at 3.34 and 4 at 3.40 Å) and 6 La (4 at 3.93 and 2 at 3.98 Å)", "Mg1": "6 La (2 at 3.38, 2 at 3.45 and 2 at 3.51 Å) and 2 Y at 3.40 Å", "Mg2": "1 Y at 3.34 Å and 7 La at 3.39 to 3.46 Å"}, "shortest_distances_of_other_pairs_Å": {"Mg–Mg": 3.88}, "lowest_mixture_of_other_formulas": [{"formula": "LaMg", "space_group": "Pm-3m", "share_of_atoms": 0.833, "formation_energy_eV_per_atom": -0.125, "structure_is_from": "the Materials Project"}, {"formula": "YMg", "space_group": "Pm-3m", "share_of_atoms": 0.167, "formation_energy_eV_per_atom": -0.112, "structure_is_from": "the Materials Project"}], "energy_above_that_mixture_meV_per_atom": 4}, "structure": {"cell": {"a": 5.567, "b": 16.724, "c": 7.961}, "sites": [["La", "2a", 0, 0, 0], ["La", "4i", 0, 0.3288, 0], ["La", "4j", 0, 0.3343, 0.5], ["Y", "2d", 0, 0, 0.5], ["Mg", "4l", 0, 0.5, 0.2558], ["Mg", "8n", 0, 0.1629, 0.2562]], "relaxed_in": "r²SCAN", "before_relaxation": {"source": "a calculated one from the Alexandria database", "space_group": "Cmmm", "cell": {"a": 5.56, "b": 16.693, "c": 7.893}, "sites": [["La", "2a", 0, 0, 0], ["La", "4i", 0, 0.3301, 0], ["La", "4j", 0, 0.3349, 0.5], ["Y", "2d", 0, 0, 0.5], ["Mg", "4l", 0, 0.5, 0.2548], ["Mg", "8n", 0, 0.1636, 0.2557]]}}, "notes_on_the_results": {"notes": ["The relaxed crystal is itself among the listed phases, one from Alexandria.", "The magnetic order is undecided, since the lowest states are too close to rank with confidence. DFT often gives a metal weak moments that the real one lacks, so this one's may not be real."]}, "run_times": {"relaxation_and_ground_state": ["The learned potential PET-MAD, first guess at the structure, which DFT may not use (12 atoms): 15 s on 4 vCPUs (AMD EPYC).", "r²SCAN single point, 2 runs (12 atoms): 13 s (120 k-points, light settings) and 40 s (24 k-points, spin-polarised) on 4 vCPUs (AMD EPYC).", "r²SCAN single point, 10 runs: from 13 s (12 atoms, 120 k-points, spin-polarised, light settings) to 74 s (24 atoms, 80 k-points, spin-polarised, light settings) on 16 vCPUs, summing to 5.3 min.", "r²SCAN relaxation, 2 runs (12 atoms, 4 steps): 19 s (300 k-points) and 40 s (120 k-points, spin-polarised) on 16 vCPUs (AMD EPYC).", "r²SCAN single point with band energies (12 atoms, 300 k-points, bands at 124 k-points, spin-polarised): 36 s on 16 vCPUs (AMD EPYC).", "Together these used 1.9 vCPU-hours."]}}